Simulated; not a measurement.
{"formula": "TiS2", "space_group": "P6_3mc", "property": "refractive index and optical absorption", "method": {"name": "r²SCAN+rVV10 by independent particles, moved to HSE06's gap, without excitons, local fields, phonons or spin–orbit coupling", "program": "dft", "known_error": "In our tests on 54 crystals with direct gaps over 1.2 eV, it missed the refractive index measured below the gap by 3% on average, while Abbe numbers were about a quarter too high, and absorption near the edge was often only half the measured."}, "notes": ["Local fields would lower the index and the absorption most for light polarised perpendicular to its layers. In our tests on four layered semiconductors, that index less the one within the layers was 0.2 to 0.6 too high, so a large birefringence may be half the real one, and a small one many times too small or of the wrong sign."], "caution": "The crystal's structure or ground state is in some doubt; see the notes after the results.", "structure": {"cell": {"a": 3.411, "c": 11.697}, "sites": [["Ti", "2b", "1/3", "2/3", 0], ["S", "2a", 0, 0, 0.1205], ["S", "2b", "1/3", "2/3", 0.3801]], "relaxed_in": "r²SCAN+rVV10", "starting_structure": "a calculated one from the Open Quantum Materials Database"}, "values": {"refractive_index_at_long_wavelengths": 3.66, "electronic_permittivity": 13.4, "refractive_index_at_589_nm": 4.18, "refractive_index_at_589_nm_by_polarisation": {"across c": 4.47, "along c": 3.53}, "birefringence_at_long_wavelengths": 1.05, "birefringence_at_589_nm": 0.94, "abbe_number": null, "onset_of_direct_absorption_at_1_per_μm_eV": 1.15, "onset_above_band_gap_eV": 0.42, "onset_of_direct_absorption_at_10_per_μm_eV": 1.24, "direct_absorption_at_589_nm_per_μm": 25, "efficiency_of_an_ideal_solar_cell_0.5_μm_thick_by_direct_absorption_percent": 17.1}, "measured": ["Measured on TiS2 (P-3m1): electronic permittivity 13.7 (in the basal plane, infrared reflectivity).", "Measured on TiS2 (P-3m1): refractive index 3.79 (at 589 nm, only one index listed).", "Measured on TiS2 (P-3m1): refractive index 3.7."], "ground_state": {"method": "r²SCAN+rVV10", "program": "dft", "energy_above_hull_meV_per_atom": 6, "magnetic_order": "none"}, "notes_on_the_results": {"notes": ["Every transition is moved up by 0.56 eV, which makes the least direct gap 1.15 eV, as in HSE06. The band gap in HSE06 is 0.72 eV, and without phonons nothing is absorbed between the two.", "The transition across r²SCAN+rVV10's least direct gap, at Γ, is allowed: its Kane energy 2|p|²/m is 2.03 eV, as a mean over polarisations (3.0 across c and 0.00 along c). Several states lie at each end, and the Kane energy is summed over those at one end. Another strong transition lies only 0.13 eV higher, and isn't counted.", "Some polarisation reaches 1 per μm at 1.15 eV, and at 1.56 eV all of them do, a spread of 0.41 eV. By axis, it is first reached at 1.15 eV across c and 1.56 eV along c.", "Up to 8 eV, the mean ε₂, smoothed, has peaks of 23 at 2.5 eV and 13 at 4.8 eV.", "Light of 589 nm lies above the direct gap, so the index there is the real part of a complex one, which we haven't tested and which can change fast with the wavelength. The mean index doesn't rise from 656 nm to 486, where it is 3.98 and 3.62, so it has no Abbe number.", "Sunlight (AM1.5G) offers 59.4 mA/cm² above the band gap of 0.72 eV, of which a film 500 nm thick on a mirror, with no reflection at its front, absorbs 42.5 by direct transitions. With only the radiative loss of a perfect absorber with that gap, a film's efficiency would be 17.1%. With so indirect a gap a real film also absorbs with a phonon's help, as silicon does, and could be far more efficient.", "The onsets share the error of HSE06's gap. In our tests on 27 semiconductors to which it gave under 1 eV, HSE06 missed the measured gap by 0.2 eV on average.", "The remaining notes are on the crystal's structure and ground state.", "The crystal lies 6 meV per atom above another structure of this formula, one from the Materials Project in space group P-3m1.", "In r²SCAN+rVV10, a gap as narrow as this crystal's is often half the real one, or less."]}, "run_times": {"this_property": ["HSE06 single point with band energies (6 atoms, 192 k-points, bands at 3 k-points): 21 s on 16 vCPUs (AMD EPYC).", "HSE06 single point (6 atoms, 192 k-points): 21 s on 16 vCPUs (AMD EPYC).", "r²SCAN+rVV10 single point with independent-particle optics, 2 runs (6 atoms, 300 k-points): 13 s (1 k-point for the optics, 20 empty bands) and 2.6 min (34 empty bands) on 4 vCPUs (AMD EPYC).", "Together these used 23 vCPU-minutes."]}}